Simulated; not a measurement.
{"material": "amorphous Ge₁₃Se₆₅Te₂₂", "family": "infrared chalcogenide glasses", "design": {"base": "Se", "second": "Ge", "second_percent": 13, "third": "Te", "third_percent": 22, "fourth": null, "fourth_percent": 0}, "nominal_atomic_percent": {"Ge": 13.0, "Se": 65.0, "Te": 22.0}, "method": "One cell of this glass, which learned potentials quenched from the melt and DFT then relaxed. One cell's values scatter about the glass's. The melts were cooled under a load, which was chosen to bring six trial glasses near their measured densities. So fast a quench leaves more disorder than a real glass has, and the composition may really crystallise or unmix. VASP then calculated the cells in r²SCAN+rVV10 at one k-point, without spin. A cell counts as relaxed if no force is over 0.15 eV/Å. A learned potential proposes how the ions follow a strain or a field, and directions in which it slides are pinned. That can leave one cell's modulus a fifth too high. The moduli are Voigt's averages, an upper bound. Neighbours are counted within 0.4 Å of the sum of their covalent radii but not across four-membered rings, and their means are over the atoms. The mean bond length averages each kind of bond's median. The formation energy is from the elements' crystals and molecules, whose runs had their own cutoff and k-meshes, with no correction. The electrons' responses are plain r²SCAN's. The spectrum is of independent electrons on a finer mesh, with the empty bands raised by HSE06's shift. Tauc's line is fitted where α is 100,000 to 400,000 per cm. The index is at 1550 nm, from that spectrum alone. The index leaves out the defects' absorption, below the Tauc gap or under 0.25 eV in r²SCAN. A nearly gapless cell's index can be a fifth from the others'.", "check_against_measurements": {"summary": "Against measurements on chalcogenide films and glasses, this method's mean error, and its root-mean-square error in a change, were: density 3% low and 4% (32 cases, and 1 with no value); Young's modulus 14% low and 20% (32 cases); index 7% high and 11% (18 cases); dielectric constant κ 4% high and 24% (8 cases, and 2 with no value); Tauc gap 22% low and 29% (27 cases). Over amorphous materials of all sorts, they were 1% high and 2% for 50 bond lengths, and 1% high and 13% for 53 coordination numbers. Between like materials the Tauc gap did no better than predicting no change. There were too few cases to judge dielectric constant κ. No formation energy or thermal conductivity was compared.", "properties": {"density": {"bar": "met", "least_change_taken_as_resolved": "10%"}, "Young's modulus": {"bar": "missed, with an error in a change of 20%, against a bar of 13% and 44% for predicting no change", "least_change_taken_as_resolved": "22%"}, "refractive index": {"bar": "missed, with an error in a change of 11%, against a bar of 3.5% and 22% for predicting no change", "least_change_taken_as_resolved": "13%"}, "mean bond length": {"bar": "missed, with an error in a change of 2.7% among films, against a bar of 2% and 22% for predicting no change", "least_change_taken_as_resolved": "4%"}, "mean coordination number": {"bar": "missed, with an error in a change of 13% (15% among films), against a bar of 10% and 69% for predicting no change", "least_change_taken_as_resolved": "17%"}}, "failed": {"Tauc gap, between like materials": "an error in a change of 29%, against a bar of 9% and 24% for predicting no change"}}, "atoms_in_the_cell": {"Ge": 13, "Se": 65, "Te": 22}, "density_g_per_cm3": 4.736, "youngs_modulus_gpa": 17.313, "mean_coordination": 2.32, "mean_bond_length_angstrom": 2.466, "formation_energy_ev_per_atom": -0.031, "bulk_modulus_gpa": 13.63, "shear_modulus_gpa": 6.719, "failures": [], "structure_from_the_learned_potential": {"cubic_cell_side_angstrom": 14.757, "positions_angstrom": {"Ge": [[1.045, 12.179, 2.18], [4.839, 7.013, 1.944], [3.715, 9.961, 7.365], [12.777, 12.458, 4.201], [1.437, 5.551, 2.23], [7.377, 7.199, 4.132], [7.34, 6.771, 7.235], [9.824, 11.211, 11.581], [12.258, 1.816, 7.135], [11.199, 5.784, 11.146], [12.354, 9.979, 9.32], [12.722, 2.55, 10.839], [3.309, 13.756, 4.714]], "Se": [[5.976, 8.815, 3.057], [1.519, 5.472, 14.61], [8.657, 6.341, 2.343], [4.311, 11.632, 4.133], [11.881, 3.564, 3.304], [12.49, 0.4, 11.827], [5.049, 4.663, 12.565], [10.164, 7.219, 9.538], [6.045, 1.142, 11.29], [8.59, 3.907, 14.32], [6.95, 12.61, 9.352], [1.651, 14.282, 3.023], [10.389, 6.736, 13.159], [1.438, 3.179, 2.577], [11.633, 13.251, 2.257], [12.099, 7.804, 8.293], [13.899, 2.342, 8.788], [1.923, 0.314, 10.833], [3.638, 7.838, 8.5], [0.741, 13.054, 11.117], [2.652, 13.954, 6.903], [2.311, 10.33, 5.603], [13.538, 5.894, 10.654], [4.756, 1.579, 14.756], [6.023, 5.809, 5.525], [10.624, 7.735, 3.138], [13.268, 7.086, 0.676], [10.511, 1.773, 3.897], [5.629, 6.903, 12.999], [4.056, 7.771, 14.507], [10.556, 3.512, 10.951], [2.917, 10.775, 1.63], [14.209, 4.061, 11.982], [7.729, 5.141, 8.947], [13.875, 13.852, 5.835], [10.222, 11.065, 9.259], [10.623, 3.56, 7.02], [12.942, 9.499, 11.6], [3.097, 11.449, 9.122], [2.721, 0.431, 14.552], [11.056, 11.256, 5.361], [13.673, 13.203, 9.646], [1.47, 1.5, 12.893], [13.573, 1.346, 5.158], [3.702, 2.499, 4.96], [14.396, 10.838, 3.537], [2.525, 4.703, 6.947], [11.102, 14.549, 7.612], [6.664, 8.644, 8.584], [8.115, 13.36, 3.573], [13.998, 6.346, 2.862], [8.833, 13.334, 12.002], [3.631, 11.7, 12.782], [8.4, 9.507, 12.389], [11.893, 11.258, 12.781], [8.926, 7.905, 5.829], [6.082, 5.1, 1.845], [0.186, 12.552, 14.725], [7.463, 0.805, 6.947], [8.385, 2.015, 0.89], [6.221, 0.283, 13.492], [2.872, 7.03, 3.318], [11.651, 8.711, 1.306], [4.97, 0.647, 4.247], [6.044, 9.942, 6.727]], "Te": [[5.637, 3.648, 8.6], [9.253, 12.876, 14.483], [1.101, 7.82, 8.822], [10.971, 4.925, 0.068], [0.231, 7.635, 6.245], [6.037, 12.733, 2.275], [11.469, 1.019, 14.114], [7.032, 12.979, 6.85], [0.073, 4.86, 5.989], [3.845, 9.836, 10.999], [7.562, 10.662, 14.61], [4.876, 13.933, 10.112], [11.626, 5.19, 5.358], [0.038, 3.377, 0.39], [2.647, 2.084, 7.298], [1.755, 10.512, 14.061], [3.756, 4.68, 10.355], [13.36, 0.299, 1.264], [9.499, 11.133, 3.341], [14.1, 11.323, 7.95], [8.168, 2.585, 3.381], [9.151, 0.935, 8.798]]}}, "structure_relaxed_by_dft": {"cubic_cell_side_angstrom": 14.605, "positions_angstrom": {"Ge": [[0.997, 12.037, 2.191], [4.759, 6.91, 1.864], [3.829, 9.78, 7.335], [12.593, 12.464, 4.295], [1.239, 5.855, 1.751], [7.248, 6.676, 4.131], [7.198, 6.515, 7.223], [9.738, 11.041, 11.435], [12.016, 1.835, 6.96], [10.953, 5.761, 11.27], [12.249, 9.879, 9.135], [12.564, 2.52, 10.723], [3.457, 13.521, 4.586]], "Se": [[6.177, 8.474, 2.929], [1.866, 5.066, 14.192], [7.914, 5.324, 2.288], [4.557, 11.511, 3.865], [11.343, 5.335, 3.154], [12.463, 0.357, 11.702], [5.267, 4.476, 12.583], [10.073, 7.101, 9.48], [5.979, 1.226, 11.314], [8.5, 3.114, 14.501], [7.22, 12.772, 9.2], [1.609, 14.117, 3.12], [9.712, 6.418, 13.208], [0.37, 3.799, 2.559], [11.534, 13.779, 2.625], [11.942, 7.69, 8.183], [13.614, 2.412, 8.628], [1.979, 14.552, 10.788], [3.729, 7.635, 8.448], [0.664, 12.611, 11.031], [2.871, 13.415, 6.823], [2.163, 10.315, 5.771], [13.317, 6.135, 11.376], [4.51, 1.7, 0.07], [5.649, 5.693, 5.62], [10.307, 8.294, 2.934], [12.675, 7.461, 0.171], [11.481, 2.96, 3.027], [5.893, 6.694, 12.972], [4.131, 7.611, 14.251], [10.432, 3.451, 11.018], [2.797, 10.574, 1.594], [14.262, 3.97, 11.677], [7.472, 4.87, 8.937], [13.682, 13.738, 6.03], [10.156, 10.988, 9.109], [10.369, 3.571, 6.799], [12.974, 9.405, 11.367], [3.361, 11.236, 9.144], [2.576, 0.402, 14.49], [10.792, 11.322, 5.322], [13.594, 12.992, 9.443], [1.366, 1.247, 12.662], [13.543, 1.363, 5.188], [3.127, 2.235, 4.94], [14.051, 10.772, 3.473], [1.877, 4.262, 7.603], [10.751, 14.522, 7.541], [6.825, 8.578, 8.406], [7.972, 13.369, 3.557], [14.516, 7.824, 1.689], [8.828, 13.145, 12.087], [3.568, 11.404, 12.738], [8.238, 9.311, 12.036], [11.769, 10.961, 12.716], [8.941, 7.224, 5.707], [5.68, 4.707, 1.954], [0.078, 12.449, 0.014], [7.11, 1.044, 6.578], [8.643, 1.287, 1.422], [6.195, 0.511, 13.571], [2.827, 6.808, 3.234], [11.242, 9.115, 0.881], [4.866, 0.828, 4.251], [6.103, 9.82, 6.533]], "Te": [[5.236, 3.557, 8.564], [9.301, 12.358, 14.495], [1.161, 7.636, 8.548], [10.659, 4.607, 0.152], [0.779, 7.891, 5.887], [6.12, 12.559, 2.057], [11.364, 0.789, 13.95], [7.064, 13.044, 6.656], [0.368, 4.765, 5.665], [3.874, 9.502, 11.014], [7.467, 10.291, 14.366], [5.054, 13.701, 10.205], [12.053, 5.426, 5.667], [14.318, 3.62, 14.588], [2.523, 1.566, 7.371], [1.603, 10.265, 13.916], [3.667, 4.624, 10.592], [13.417, 0.305, 1.253], [9.234, 10.711, 3.369], [14.112, 11.093, 7.788], [9.208, 2.136, 3.801], [8.893, 1.495, 8.347]]}}, "run_times": ["melt and quench on a learned NEP in LAMMPS, and an anneal on PET-MAD-S 1.6, 6 runs (100 atoms): 924 to 1,120 s each on 4 vCPUs (AMD EPYC).", "r²SCAN+rVV10 relaxation in VASP, 6 runs (100 atoms): 1,158 to 1,970 s each on 16 vCPUs (AMD EPYC, Intel Xeon).", "r²SCAN response to a field in VASP, 2 runs (100 atoms): 1,571 to 3,155 s each on 16 vCPUs (AMD EPYC, Intel Xeon).", "r²SCAN+rVV10 force constants in VASP, 2 runs (100 atoms): 659 to 856 s each on 16 vCPUs (AMD EPYC, Intel Xeon).", "r²SCAN+rVV10 elastic constants in VASP, 6 runs (100 atoms): 846 to 2,151 s each on 16 vCPUs (AMD EPYC, Intel Xeon).", "HSE06 levels in VASP, 4 runs (100 atoms): 193 to 366 s each on 16 vCPUs (AMD EPYC, Intel Xeon).", "r²SCAN optical spectrum in VASP, 4 runs (100 atoms): 591 to 999 s each on 16 vCPUs (AMD EPYC, Intel Xeon).", "r²SCAN response to a field in VASP, with no result, 2 runs: 9,592 to 11,521 s each on 16 vCPUs (AMD EPYC)."]}